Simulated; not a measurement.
{"formula": "Cs2CaPd3F12", "space_group": "R-3m", "property": "Bader charges", "method": {"name": "r²SCAN, with Bader's analysis of the density", "program": "our DFT code", "known_error": "In our tests on over 100 crystals, our DFT code's and VASP's mean charges of an element differed by 0.01 e in the median, and by about 0.3 e at most, in perchlorates, where our DFT code's match a calculation with all the electrons."}, "notes": ["Sites are numbered by element in the order of the structure's list, and are given only where an element's atoms differ by 0.05 e or more.", "A range is over the atoms of one site, which the magnetic order or its distortion makes unlike.", "A Bader charge is not an oxidation state: in a salt it's usually smaller, and in an alloy it also counts how the atoms share the space.", "Our own script averages the atoms' charges, and gives any maximum of the density on a bond between two like atoms of a non-metal or metalloid to those atoms.", "Electrons between the atoms, as in an electride, count as an atom's unless the density has a maximum there.", "The remaining notes are on the crystal's structure and ground state.", "Without a U, r²SCAN can turn an insulating oxide or halide with moments into a metal.", "r²SCAN can give a metal moments that are too large, or that the real one lacks, and can choose the wrong order."], "caution": "The crystal's structure or ground state is in some doubt; see the notes after the results.", "values": {"mean_charges_e": {"Cs": 0.95, "Ca": 1.69, "Pd": 1.52, "F": -0.68}, "charges_of_unlike_sites_e": {"Pd": {"from": 1.48, "to": 1.6}, "F1": -0.65, "F2": {"from": -0.73, "to": -0.67}}, "mean_basin_volumes_Å3": {"Cs": 40.5, "Ca": 12.0, "Pd": 13.0, "F": 15.7}}, "structure": {"cell": {"a": 7.823, "c": 18.304}, "sites": [["Cs", "6c", 0, 0, 0.3813], ["Ca", "3a", 0, 0, 0], ["Pd", "9d", 0.5, 0, 0.5], ["F", "18h", 0.1326, 0.8674, 0.1796], ["F", "18h", 0.1462, 0.8538, 0.9417]], "relaxed_in": "r²SCAN", "starting_structure": "a calculated one from the Alexandria database"}, "ground_state": {"method": "r²SCAN", "program": "our DFT code", "energy_above_hull_meV_per_atom": 50, "magnetic_order": "antiferromagnetic", "kind_of_order_is_decided_in_this_method": false}, "notes_on_the_results": {"notes": ["The remaining notes are on the crystal's structure and ground state.", "The magnetic order is undecided, since the lowest states are too close to rank with confidence.", "In its magnetic order, a distortion strains the crystal by up to 2.7% and shifts atoms by up to 0.10 Å, which is averaged out in the structure that is given."]}, "run_times": {"this_property": ["Our DFT code, r²SCAN single point with Bader charges (36 atoms, 200 k-points, spin-polarised): 79 s on 16 vCPUs (AMD EPYC)."]}}